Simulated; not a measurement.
{"formula": "Rb2Au2ZrTe4", "space_group": "C222", "property": "refractive index and optical absorption", "method": {"name": "r²SCAN+rVV10 by independent particles, moved to HSE06's gap, without excitons, local fields, phonons or spin–orbit coupling", "program": "dft", "known_error": "In our tests on 54 crystals with direct gaps over 1.2 eV, it missed the refractive index measured below the gap by 3% on average, while Abbe numbers were about a quarter too high, and absorption near the edge was often only half the measured."}, "notes": ["If p, d or f levels of Au and Te form a band edge, spin–orbit coupling mixes them, which can shrink the spread between polarisations.", "The onsets share the error of HSE06's gap. In our tests on 150 semiconductors to which it gave 1 to 4 eV, HSE06 missed the measured gap by 0.3 eV on average, and was up to about 1 eV too narrow in ionic ones.", "The remaining notes are on the crystal's structure and ground state.", "The gap in r²SCAN+rVV10 is typically 20 to 30% too narrow, by our tests."], "caution": "Some of these results are doubtful; see the notes after them.", "values": {"refractive_index_at_long_wavelengths": 2.74, "electronic_permittivity": 7.52, "refractive_index_at_589_nm": 3.38, "refractive_index_at_589_nm_by_polarisation": {"along a": 3.39, "along b": 3.45, "along c": 3.31}, "birefringence_at_long_wavelengths": 0.048, "birefringence_at_589_nm": 0.145, "abbe_number": null, "onset_of_direct_absorption_at_1_per_μm_eV": 2.01, "onset_above_band_gap_eV": 0.24, "onset_of_direct_absorption_at_10_per_μm_eV": 2.34, "direct_absorption_at_589_nm_per_μm": 2.8, "efficiency_of_an_ideal_solar_cell_0.5_μm_thick_by_direct_absorption_percent": 19.2}, "structure": {"cell": {"a": 6.363, "b": 14.767, "c": 6.357}, "sites": [["Rb", "4k", 0.25, 0.25, 0.2529], ["Au", "2a", 0, 0, 0], ["Au", "2c", 0.5, 0, 0.5], ["Zr", "2b", 0, 0.5, 0], ["Te", "8l", 0.2496, 0.39, 0.7509]], "relaxed_in": "r²SCAN+rVV10", "starting_structure": "a calculated one from the Open Quantum Materials Database"}, "ground_state": {"method": "r²SCAN+rVV10", "program": "dft", "energy_above_hull_meV_per_atom": 3, "magnetic_order": "none"}, "notes_on_the_results": {"notes": ["Every transition is moved up by 0.44 eV, which makes the least direct gap 1.98 eV, as in HSE06. The band gap in HSE06 is 1.78 eV, and without phonons nothing is absorbed between the two.", "The transition across r²SCAN+rVV10's least direct gap, at Γ, is allowed: its Kane energy 2|p|²/m is 1.89 eV, as a mean over polarisations (0.00 along a, 5.7 along b and 0.00 along c).", "Some polarisation reaches 1 per μm at 1.98 eV, and at 2.24 eV all of them do, a spread of 0.26 eV. By axis, it is first reached at 2.06 eV along a, 1.98 eV along b and 2.24 eV along c.", "Up to 9 eV, the mean ε₂, smoothed by 0.1 eV, has peaks of 10 at 3.2 eV, 7.8 at 4.6 eV and 6.6 at 7.3 eV.", "Light of 589 nm lies above the direct gap, so the index there is the real part of a complex one, which we haven't tested and which can change fast with the wavelength. The mean index rises by 0.4492 from 656 to 486 nm, for an Abbe number of 5.3, which doesn't count, since the crystal absorbs at or near those wavelengths.", "Sunlight (AM1.5G) offers 20.3 mA/cm² above the band gap of 1.78 eV, of which a film 500 nm thick on a mirror, with no reflection at its front, absorbs 14.2 by direct transitions. With only the radiative loss of a perfect absorber with that gap, a film's efficiency would be 19.2%."]}, "run_times": {"this_property": ["HSE06 single point with band energies (9 atoms, 75 k-points, bands at 7 k-points): 42 s on 16 vCPUs (AMD EPYC).", "r²SCAN+rVV10 single point with independent-particle optics (9 atoms, 75 k-points, 123 bands, k·p interpolation between the k-points): 1.8 min on 4 vCPUs (Intel Xeon).", "r²SCAN+rVV10 single point with independent-particle optics (9 atoms, 75 k-points, 1 k-point for the optics, 24 empty bands): 69 s on 4 vCPUs (Intel Xeon).", "Together these used 23 vCPU-minutes."]}}